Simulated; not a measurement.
{"formula": "Zr6RuPt", "space_group": "I4/mmm", "property": "Bader charges", "method": {"name": "r²SCAN, with Bader's analysis of the density", "program": "our DFT code", "known_error": "In our tests on over 100 crystals, our DFT code's and VASP's mean charges of an element differed by 0.01 e in the median, and by about 0.3 e at most, in perchlorates, where our DFT code's match a calculation with all the electrons."}, "notes": ["Sites are numbered by element in the order of the structure's list, and are given only where an element's atoms differ by 0.05 e or more.", "A Bader charge is not an oxidation state: in a salt it's usually smaller, and in an alloy it also counts how the atoms share the space.", "Our own script averages the atoms' charges, and gives any maximum of the density on a bond between two like atoms of a non-metal or metalloid to those atoms.", "Electrons between the atoms, as in an electride, count as an atom's unless the density has a maximum there.", "The values leave out spin–orbit coupling."], "structure": {"cell": {"a": 4.701, "c": 14.8}, "sites": [["Zr", "4e", 0, 0, 0.2486], ["Zr", "8g", 0, 0.5, 0.1097], ["Ru", "2a", 0, 0, 0], ["Pt", "2b", 0, 0, 0.5]], "relaxed_in": "r²SCAN", "starting_structure": "a calculated one from the Alexandria database"}, "values": {"mean_charges_e": {"Zr": 0.6, "Ru": -1.62, "Pt": -1.99}, "charges_of_unlike_sites_e": {"Zr1": 0.01, "Zr2": 0.9}, "mean_basin_volumes_Å3": {"Zr": 19.1, "Ru": 23.4, "Pt": 25.2}}, "ground_state": {"method": "r²SCAN", "program": "our DFT code", "energy_above_hull_meV_per_atom": 82, "magnetic_order": "none"}, "run_times": {"this_property": ["Our DFT code, r²SCAN single point with Bader charges (8 atoms, 576 k-points): 22 s on 4 vCPUs (AMD EPYC)."]}}